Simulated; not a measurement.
{"formula": "TiPtCu", "space_group": "Cmcm", "property": "Bader charges", "method": {"name": "r²SCAN, with Bader's analysis of the density", "program": "our DFT code", "known_error": "In our tests on over 100 crystals, our DFT code's and VASP's mean charges of an element differed by 0.01 e in the median, and by about 0.3 e at most, in perchlorates, where our DFT code's match a calculation with all the electrons."}, "notes": ["A Bader charge is not an oxidation state: in a salt it's usually smaller, and in an alloy it also counts how the atoms share the space.", "Our own script averages the atoms' charges, and gives any maximum of the density on a bond between two like atoms of a non-metal or metalloid to those atoms.", "Electrons between the atoms, as in an electride, count as an atom's unless the density has a maximum there.", "The values leave out spin–orbit coupling."], "structure": {"cell": {"a": 3.694, "b": 11.745, "c": 3.917}, "sites": [["Ti", "4c", 0, 0.0948, 0.25], ["Pt", "4c", 0, 0.4166, 0.25], ["Cu", "4c", 0, 0.7509, 0.25]], "relaxed_in": "r²SCAN", "starting_structure": "a calculated one from the Alexandria database"}, "values": {"mean_charges_e": {"Ti": 1.54, "Pt": -1.35, "Cu": -0.19}, "mean_basin_volumes_Å3": {"Ti": 9.3, "Pt": 20.5, "Cu": 12.7}}, "ground_state": {"method": "r²SCAN", "program": "our DFT code", "energy_above_hull_meV_per_atom": 71, "magnetic_order": "none"}, "notes_on_the_results": {"notes": ["The remaining notes are on the crystal's structure and ground state.", "The crystal lies 71 meV per atom above another structure of this formula, one built by analogy with a form of TiNiCu, in space group I4mm."]}, "run_times": {"this_property": ["Our DFT code, r²SCAN single point with Bader charges (6 atoms, 972 k-points): 14 s on 4 vCPUs (AMD EPYC)."]}}